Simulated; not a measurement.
{"formula": "Fe4Ni7Rh", "space_group": "P-1", "property": "relaxed structure and formation energy", "method": {"name": "r²SCAN", "program": "dft", "known_error": "On magnetic metals in our tests, it missed measured formation enthalpies by 0.08 eV per atom and volumes by 2% on average. Its competing phases and elements may have used any of our builds. Put on one zero, their energies agreed within 0.13 meV per atom in nine of ten, but about one magnetic run in fifty ended in another state."}, "notes": ["A learned potential took the relaxation's first steps, and DFT finished it. No distortion of lower symmetry was looked for, except any that an order of spins or orbitals brings, so the crystal may be unstable against one.", "The hull is built from a list of measured and predicted phases of these elements, in the same method. Most of those were relaxed by a learned potential and then loosely by DFT, which in a few left the potential's cell as it was.", "In our tests the cohesive energies of 22 transition metals missed by 0.4 eV per atom on average, and a compound carries its elements' errors in proportion.", "The states at the Fermi level are averaged over about 0.1 eV.", "A label such as Fe1 counts that element's sites, in the structure's order.", "The formation energy is relative to ferromagnetic bcc Fe, ferromagnetic fcc Ni and fcc Rh.", "Our list of phases has no other structure of this formula, so none was compared.", "r²SCAN puts the magnetic metals Cr, Fe and Co too low in energy beside many of their compounds, so one that has been made can seem unstable, most of all where that element is among its competing phases. In our tests, the formation energies of CoSb, Co₂P, Zr₂Co, HfCo₂, FeGe, FeSi and Cr₃Si lay about 0.1 to 0.2 eV per atom above measured ones, but those of Pt's alloys with Cr or Fe (CrPt₃, FePt, FePt₃ and Fe₃Pt) lay about as far below.", "r²SCAN can give a metal moments that are too large, or that the real one lacks, and can choose the wrong order."], "structure": {"cell": {"a": 5.042, "b": 5.62, "c": 5.676, "alpha": 95.87, "beta": 116.74, "gamma": 102.89}, "sites": [["Fe", "2i", 0.0122, 0.3224, 0.3493], ["Fe", "2i", 0.2632, 0.6695, 0.1819], ["Ni", "1a", 0, 0, 0], ["Ni", "2i", 0.2443, 0.3409, 0.8378], ["Ni", "2i", 0.2464, 0.998, 0.4919], ["Ni", "2i", 0.4974, 0.6639, 0.6669], ["Rh", "1d", 0.5, 0, 0]], "relaxed_in": "r²SCAN", "before_relaxation": {"source": "a calculated one from the Alexandria database", "space_group": "P-1", "cell": {"a": 5.091, "b": 5.651, "c": 5.691, "alpha": 95.86, "beta": 116.56, "gamma": 103.15}, "sites": [["Fe", "2i", 0.011, 0.3268, 0.3482], ["Fe", "2i", 0.2571, 0.6653, 0.1768], ["Ni", "1a", 0, 0, 0], ["Ni", "2i", 0.2449, 0.3398, 0.8349], ["Ni", "2i", 0.2471, 0.9991, 0.4927], ["Ni", "2i", 0.4983, 0.6642, 0.6649], ["Rh", "1d", 0.5, 0, 0]]}}, "values": {"formation_energy_eV_per_atom": -0.083, "energy_above_hull_meV_per_atom": 65, "cohesive_energy_eV_per_atom": 4.81, "band_gap_eV": 0.0, "states_at_fermi_level_per_eV_per_atom": 0.66, "unenhanced_sommerfeld_coefficient_mJ_per_K2_per_mol_of_atoms": 1.57, "density_g_per_cm3": 8.99, "volume_Å3_per_atom": 11.35, "magnetic_order": "ferromagnetic", "kind_of_order_is_decided_in_this_method": true, "net_moment_μB_per_formula_unit": 17.66, "dimensions_of_bonding": 3, "is_polar": false, "nearest_neighbours_Å": {"Fe–Ni": 2.4, "Ni–Ni": 2.5, "Ni–Rh": 2.52}, "neighbours": {"Fe1 and Fe2": "8 Ni at 2.40 to 2.58 Å, 1 Rh at 2.54 Å and 3 Fe at 2.55 to 2.70 Å [cuboctahedron]", "Ni1": "6 Ni (2 at 2.50, 2 at 2.52 and 2 at 2.53 Å), 4 Fe (2 at 2.51 and 2 at 2.56 Å) and 2 Rh at 2.52 Å [cuboctahedron]", "Ni2 and Ni4": "5 Fe at 2.46 to 2.58 Å, 6 Ni at 2.50 to 2.61 Å and 1 Rh at 2.53 to 2.56 Å [cuboctahedron]", "Ni3": "4 Fe at 2.40 to 2.48 Å, 7 Ni at 2.50 to 2.61 Å and 1 Rh at 2.57 Å [cuboctahedron]", "Rh": "8 Ni at 2.52 to 2.57 Å and 4 Fe at 2.54 Å [cuboctahedron]"}, "lowest_mixture_of_other_formulas": [{"formula": "FeNi3", "space_group": "Pm-3m", "share_of_atoms": 0.778, "formation_energy_eV_per_atom": -0.13, "structure_is_from": "the Materials Project"}, {"formula": "Fe5Rh3", "space_group": "Cmmm", "share_of_atoms": 0.222, "formation_energy_eV_per_atom": -0.212, "structure_is_from": "Alexandria"}], "energy_above_that_mixture_meV_per_atom": 65}, "run_times": {"relaxation_and_ground_state": ["The learned potential PET-OMat, first guess at the structure, which DFT may not use (12 atoms): 7 s on 4 vCPUs (Intel Xeon).", "r²SCAN single point (12 atoms, 72 k-points, spin-polarised): 21 s on 4 vCPUs (AMD EPYC).", "r²SCAN single point, 40 runs: from 12 s (12 atoms, 336 k-points, light settings) to 2.1 min (24 atoms, 352 k-points, spin-polarised) on 16 vCPUs, summing to 28 min.", "r²SCAN relaxation, 4 runs (spin-polarised): from 47 s (12 atoms, 294 k-points, 6 steps) to 1.9 min (24 atoms, 168 k-points, 5 steps) on 16 vCPUs (AMD EPYC), summing to 5.0 min.", "r²SCAN single point with band energies, 3 runs (12 atoms, 720 k-points, spin-polarised): from 55 s (bands at 292 k-points) to 66 s (bands at 291 k-points) on 16 vCPUs (AMD EPYC), summing to 3.1 min.", "Together these used 9.6 vCPU-hours."]}}